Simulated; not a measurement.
{"property": "core-level binding energies and their shifts (XPS)", "surface": "α-cristobalite SiO₂(101) with 4.9 single silanols per nm²", "species": "What this step leaves on the surface.", "step": "First ligand exchange, on α-cristobalite SiO₂(101) with 4.9 single silanols per nm²: Ni(iPr-amd)₂ binds at O–H and loses iPr-amd as HiPr-amd", "equation": "O–H* + Ni(iPr-amd)₂ → O–Ni(iPr-amd)* + HiPr-amd", "notation": "A star marks what is bound to the surface. iPr-amd is N,N'-diisopropylacetamidinato.", "molecules": ["Ni(iPr-amd)₂, bis(N,N'-diisopropylacetamidinato)nickel", "HiPr-amd, N,N'-diisopropylacetamidine"], "structure_from": "r²SCAN+rVV10 in our DFT code relaxed it, after a search with a learned potential. In that functional the step's energy is -0.64 eV, where a negative one is downhill. That doesn't show that the step occurs, and the product may have lower forms.", "series": ["Core levels after a step on several surfaces: Ni(iPr-amd)₂ binds at X–H and loses iPr-amd as HiPr-amd, changing the surface", "Core levels after a step on α-cristobalite SiO₂(101) with 4.9 single silanols per nm²: M(iPr-amd)₂ binds at O–H and loses iPr-amd as HiPr-amd, changing the central atom M", "Core levels after a step on α-cristobalite SiO₂(101) with 4.9 single silanols per nm²: NiL₂ binds at O–H and loses L as HL, changing the ligand L"], "slab": "The slab was cut from the bulk crystal, with two sheets of tetrahedra. Its lowest layers are held at the bulk's places, and their cut bonds are capped with H. Its top was annealed with the learned potential PET-MAD-S 1.6, and r²SCAN+rVV10 then chose among several forms. Here its cell has 64 O, 32 Si, 32 H, Ni, 8 C and 2 N in all, on 1.63 nm², which makes 0.61 of the added species per nm².", "definition": "A binding energy is the energy that takes one electron out of that atom's core shell, with the other electrons relaxed and the nuclei held, as in the main line of an X-ray photoelectron spectrum (XPS). It counts from the clean face's vacuum level, with the substrate's own lines held where they are on the clean face, as spectra are aligned in practice. A measured spectrum counts from the sample's Fermi level, and so lies several eV lower, so it's the distances between the lines here, the substrate's included, that compare with one. A shift is this line less the other, so that a positive one is a higher binding energy. Its initial-state part is the change in the depth of the shell's Kohn–Sham level without a hole, and its final-state part is the rest, which is negative where the hole is better screened. Satellites, multiplets and vibrations are left out.", "method": "Plane-wave PAW DFT in VASP 6.6.1, in r²SCAN, HSE06 and PBEsol, all on that one structure, with a cutoff of 450 eV, real-space projectors, Gaussian smearing of 0.05 eV, the Γ point, and the Coulomb kernel cut off across the vacuum. The PAW files are O, Si_GW, H, Ni, C and N_GW. Each energy is the difference of two self-consistent total energies, with and without the hole (ΔSCF). The hole is spherical and has no spin, and the rest of the core is frozen. The runs are spin-polarised, with the total moment held at 2 μB. The electron leaves the slab. Our own classical correction turns the thin slab, with a hole in every cell, into a thick solid with one hole. It treats the hole as a charge in a layered dielectric (after Komsa and Pasquarello, Phys. Rev. Lett. 110, 095505, 2013), whose permittivity is the slab's own answer to a field in r²SCAN. With a hole the bands' fillings are held, with few or no empty bands, so VASP's warnings of too few bands and of their order are expected. The energy is minimised until a step gains under 3 meV, or for at most 21 steps (twice, if those still gain over 30), in PBEsol from the ground state's orbitals, and then in each other functional from the last one's. That aims at the state which grows out of the ground state, though where the hole pulls an empty level down, electrons can drift into it. Charges are Bader's, from critic2, and count the hole's own. They're only a rough guide to a shift, since a hole makes its atom's basin swell, and the border between two atoms of one element moves easily. So a species' gain of Bader electrons overstates what the hole draws from the slab, most of all where its atom is bonded to the surface. A bond here is a distance within about 0.4 Å of the sum of two covalent radii.", "scale": "The calculation gives only differences, so each functional is made to match one measured line of each element, which no shift depends on: Ni 2p3/2 at 852.8 eV from the Fermi level in NiAl (as given by Hsu et al., 1988), with HSE06 made to match r²SCAN on Ni(CO)4 gas instead; N 1s at 405.52 eV in NH3 gas (as given by Jana and Herbert, 2023); C 1s at 290.84 eV in CH4 gas (as given by Wang and Chong, 2025); O 1s at 539.9 eV in H2O gas (as given by Ozaki et al., 2016); Si 2p3/2 at 107.1 eV in SiH4 gas (our estimate from the 107.3 eV that Ozaki et al., 2016 give for Si 2p, which we take for the doublet's centre). ", "known_errors": "Our lab check was on OH, water and small molecules on oxides, half of them on TiO₂. r²SCAN missed 14 measured shifts between two lines of one element in one sample by 0.30 eV on average, or 11% of their mean size (HSE06 by 0.31 eV and PBEsol by 0.29 eV), and by 1.1 at most, and had the right sign in 14 of the 14 of 0.2 eV or more. It missed 4 distances between lines of unlike elements by 0.34 eV on average, or 0.16% (HSE06 by 0.26 eV and PBEsol by 0.53 eV), and by 0.5 at most. That met our own marks. It had no case like this one, with such a species on this sort of substrate, so these values' errors may be larger. A transition metal's own line in a compound is less sure: r²SCAN missed 6 measured shifts of Ti, Cr, Fe and Co between gases by 0.45 eV on average, or 18% (HSE06 by 0.30 eV). The scale of Ni is set in a metallic crystal, and carries over to other materials less well. On such scales r²SCAN's binding energies of gases were off from measurements by -0.1 to +0.1 eV for Sn, -1.2 to -0.3 eV for Ti, -1.1 to -0.3 eV for Cr, +0.3 to +0.4 eV for Fe and +0.2 to +0.9 eV for Co (at most 0.3%), and no other element was tested. A distance between such a line and another element's has that error too, and shifts between like compounds should be surer. On the molecules by which we chose the PAW files, r²SCAN's shifts differed on average from those of all-electron PySCF, whose whole core relaxes, by 0.08 eV for Ni (8%; 3 molecules; 0.23 eV in the final-state part alone), 0.04 eV for N (1%; 8 molecules; 0.02 eV in the final-state part alone), 0.05 eV for C (1%; 10 molecules; 0.03 eV in the final-state part alone), 0.03 eV for O (2%; 8 molecules; 0.05 eV in the final-state part alone) and 0.18 eV for Si (7%; 6 molecules; 0.11 eV in the final-state part alone). In tests on a few insulators and semiconductors, a line moved by 0.03 eV on average and 0.16 at most with the holes twice as far apart, at the same coverage (21 holes, in PBEsol); by 0.03 eV on average and 0.10 at most with a thicker slab (9 holes, in PBEsol); by 0.01 eV on average and 0.08 at most with a finer k-mesh (15 holes, in PBEsol); by 0.03 eV on average and 0.13 at most with a cutoff of 600 eV and exact projectors (9 holes, in r²SCAN). Between our thin slabs of one compound, the distance of the substrate's own lines from each other varies by up to about 0.4 eV (0.7 in SrTiO₃). No shift of a surface species from a free molecule was checked against measurements, and such a one also has the error of the face's vacuum level. The lines are for this coverage, and include the field of the species in the other cells. In three PBEsol tests outside metals, a quarter of the coverage moved a line by 0.14 to 0.37 eV, or 14 to 27% of the species' change to the vacuum level. A line also depends on its structure: bonds 0.02 Å shorter moved one molecule's Hf 4f by 0.22 eV.", "substrate": {"about": "Its own lines are of a hole on one atom near the clean slab's middle, which is only 4 Å under its outermost atoms, moved by their initial-state shifts to the mean of that element's atoms there.", "binding_energy_eV": {"Si 2p3/2": {"r²SCAN": 108.64, "HSE06": 108.69, "PBEsol": 108.4}, "O 1s": {"r²SCAN": 537.97, "HSE06": 537.95, "PBEsol": 537.94}}, "electronic_permittivity_in_the_slab's_middle_in_r²SCAN": 2.2, "change_of_the_vacuum_level_from_the_clean_face's_in_r²SCAN_eV": -0.91}, "lines": [{"line": "Ni 2p3/2", "atom": "Ni1", "which_is": "Ni in C8H17N2Ni, bonded to 2 N, and to 2 O of the surface", "atoms_like_it_with_itself": 1, "bond_lengths_ang": {"N": [2.01, 2.02], "surface O": [1.85, 2.11]}, "height_over_the_clean_face's_outermost_heavy_atom_ang": 0.9, "doubt": "The atom has a moment, so its measured line is split by the hole's spin, and this is only about the mean of those parts.", "binding_energy_eV": {"r²SCAN": null, "HSE06": null, "PBEsol": null}}, {"line": "N 1s", "atom": "N2", "which_is": "N in C8H17N2Ni, bonded to 2 C and Ni", "atoms_like_it_with_itself": 2, "bond_lengths_ang": {"C": [1.35, 1.47], "Ni": [2.02]}, "hydrogen_bonds": ["accepted from O, 1.80 Å from the H"], "height_over_the_clean_face's_outermost_heavy_atom_ang": 1.8, "binding_energy_eV": {"r²SCAN": 403.63, "HSE06": 403.63, "PBEsol": 403.85}, "shifts": [{"from": "free NH3's N bonded to 3 H", "eV": {"r²SCAN": -1.88, "HSE06": -1.89, "PBEsol": -1.67}, "initial-state_part_in_r²SCAN_eV": 1.1, "final-state_part_in_r²SCAN_eV": -2.98}], "in_r²SCAN": {"bader_charge_without_and_with_the_hole_e": [-1.28, -1.21], "species'_gain_of_bader_electrons_with_the_hole": 0.18, "range_of_the_like_atoms'_initial-state_shifts_from_this_one_eV": [0.0, 0.3], "correction_for_the_hole's_images_already_included_eV": 2.26}}, {"line": "C 1s", "atom": "C3", "which_is": "C in C8H17N2Ni, bonded to H, N and 2 C", "atoms_like_it_with_itself": 1, "bond_lengths_ang": {"H": [1.1], "N": [1.47], "C": [1.52, 1.53]}, "height_over_the_clean_face's_outermost_heavy_atom_ang": 2.2, "binding_energy_eV": {"r²SCAN": 291.35, "HSE06": 291.39, "PBEsol": 291.41}, "shifts": [{"from": "free CH4's C bonded to 4 H", "eV": {"r²SCAN": 0.51, "HSE06": 0.55, "PBEsol": 0.57}, "initial-state_part_in_r²SCAN_eV": 2.32, "final-state_part_in_r²SCAN_eV": -1.81}], "in_r²SCAN": {"bader_charge_without_and_with_the_hole_e": [0.41, -0.72], "species'_gain_of_bader_electrons_with_the_hole": 0.11, "correction_for_the_hole's_images_already_included_eV": 2.28}}, {"line": "C 1s", "atom": "C4", "which_is": "C in C8H17N2Ni, bonded to H, N and 2 C", "atoms_like_it_with_itself": 1, "bond_lengths_ang": {"H": [1.1], "N": [1.46], "C": [1.52, 1.53]}, "height_over_the_clean_face's_outermost_heavy_atom_ang": 2.9, "binding_energy_eV": {"r²SCAN": 291.82, "HSE06": 291.9, "PBEsol": 291.86}, "shifts": [{"from": "free CH4's C bonded to 4 H", "eV": {"r²SCAN": 0.98, "HSE06": 1.06, "PBEsol": 1.02}, "initial-state_part_in_r²SCAN_eV": 2.7, "final-state_part_in_r²SCAN_eV": -1.72}], "in_r²SCAN": {"bader_charge_without_and_with_the_hole_e": [0.4, -0.72], "species'_gain_of_bader_electrons_with_the_hole": 0.11, "correction_for_the_hole's_images_already_included_eV": 2.32}}, {"line": "C 1s", "atom": "C5", "which_is": "C in C8H17N2Ni, bonded to 2 N and C", "atoms_like_it_with_itself": 1, "bond_lengths_ang": {"N": [1.31, 1.35], "C": [1.5]}, "height_over_the_clean_face's_outermost_heavy_atom_ang": 2.6, "doubt": "Its energy was slow to settle, probably as electrons drifted into a level that the hole pulls down. So every functional's value may include some or all of that transfer, and a measured line may be split, or lie higher. ", "binding_energy_eV": {"r²SCAN": 292.42, "HSE06": 292.68, "PBEsol": 292.33}, "shifts": [{"from": "free CH4's C bonded to 4 H", "eV": {"r²SCAN": 1.58, "HSE06": 1.84, "PBEsol": 1.49}, "initial-state_part_in_r²SCAN_eV": 3.73, "final-state_part_in_r²SCAN_eV": -2.15}], "in_r²SCAN": {"bader_charge_without_and_with_the_hole_e": [1.21, -0.21], "species'_gain_of_bader_electrons_with_the_hole": 0.17, "correction_for_the_hole's_images_already_included_eV": 2.28}}, {"line": "C 1s", "atom": "C6", "which_is": "C in C8H17N2Ni, bonded to 3 H and C", "atoms_like_it_with_itself": 1, "bond_lengths_ang": {"H": [1.09, 1.09, 1.09], "C": [1.52]}, "height_over_the_clean_face's_outermost_heavy_atom_ang": 1.1, "binding_energy_eV": {"r²SCAN": 289.88, "HSE06": 289.88, "PBEsol": 289.87}, "shifts": [{"from": "free CH4's C bonded to 4 H", "eV": {"r²SCAN": -0.96, "HSE06": -0.96, "PBEsol": -0.97}, "initial-state_part_in_r²SCAN_eV": 0.58, "final-state_part_in_r²SCAN_eV": -1.54}], "in_r²SCAN": {"bader_charge_without_and_with_the_hole_e": [-0.02, -1.11], "species'_gain_of_bader_electrons_with_the_hole": 0.07, "correction_for_the_hole's_images_already_included_eV": 2.21}}, {"line": "C 1s", "atom": "C7", "which_is": "C in C8H17N2Ni, bonded to 3 H and C", "atoms_like_it_with_itself": 4, "bond_lengths_ang": {"H": [1.09, 1.09, 1.09], "C": [1.52]}, "height_over_the_clean_face's_outermost_heavy_atom_ang": 3.1, "binding_energy_eV": {"r²SCAN": 290.74, "HSE06": 290.79, "PBEsol": 290.71}, "shifts": [{"from": "free CH4's C bonded to 4 H", "eV": {"r²SCAN": -0.1, "HSE06": -0.05, "PBEsol": -0.13}, "initial-state_part_in_r²SCAN_eV": 1.18, "final-state_part_in_r²SCAN_eV": -1.28}], "in_r²SCAN": {"bader_charge_without_and_with_the_hole_e": [-0.03, -1.08], "species'_gain_of_bader_electrons_with_the_hole": 0.09, "range_of_the_like_atoms'_initial-state_shifts_from_this_one_eV": [-0.14, 0.68], "correction_for_the_hole's_images_already_included_eV": 2.35}}, {"line": "O 1s", "atom": "O8", "which_is": "surface O bonded to H and Si, and to Ni of the species", "atoms_like_it_with_itself": 1, "bond_lengths_ang": {"H": [0.97], "Si": [1.66], "species Ni": [2.11]}, "height_over_the_clean_face's_outermost_heavy_atom_ang": -0.4, "binding_energy_eV": {"r²SCAN": 539.2, "HSE06": 539.23, "PBEsol": 539.06}, "shifts": [{"from": "the substrate's own line", "eV": {"r²SCAN": 1.23, "HSE06": 1.28, "PBEsol": 1.11}, "initial-state_part_in_r²SCAN_eV": 1.27, "final-state_part_in_r²SCAN_eV": -0.04}], "in_r²SCAN": {"bader_charge_without_and_with_the_hole_e": [-1.44, -0.88], "correction_for_the_hole's_images_already_included_eV": 2.1}}, {"line": "O 1s", "atom": "O9", "which_is": "surface O bonded to Si, and to Ni of the species", "atoms_like_it_with_itself": 1, "bond_lengths_ang": {"Si": [1.6], "species Ni": [1.85]}, "hydrogen_bonds": ["accepted from O, 2.30 Å from the H"], "height_over_the_clean_face's_outermost_heavy_atom_ang": 0.0, "binding_energy_eV": {"r²SCAN": 536.22, "HSE06": 536.23, "PBEsol": 536.25}, "shifts": [{"from": "the substrate's own line", "eV": {"r²SCAN": -1.75, "HSE06": -1.72, "PBEsol": -1.7}, "initial-state_part_in_r²SCAN_eV": -0.96, "final-state_part_in_r²SCAN_eV": -0.79}], "in_r²SCAN": {"bader_charge_without_and_with_the_hole_e": [-1.46, -0.84], "correction_for_the_hole's_images_already_included_eV": 2.11}}], "agreement_of_the_functionals": {"shifts_whose_sign_they_agree_on": 7, "shifts_whose_sign_they_disagree_on": 0, "other_shifts_within_0.1_eV_of_zero_in_one_or_more": 1, "their_mean_span": "0.13 eV, or 11% of the shifts' mean size"}, "clean_face's_top_atoms'_binding_energies_in_r²SCAN_eV": ["O bonded to H and Si, 0.3 Å deep: 538.52", "O bonded to 2 Si, 1.3 Å deep: 538.13", "O bonded to 2 Si, 1.9 Å deep: 538.04", "O bonded to 2 Si, 2.9 Å deep: 537.98"], "structure": {"about": "In Å, with z along the outward normal. The atoms with lines are numbered, and the rest of the species and the slab's nearest atoms follow.", "cell_ang": [[12.857, 0.0, 0.0], [-2.052, 12.692, 0.0], [0.0, 0.0, 23.0]], "atoms": ["Ni1 0.00 0.00 0.00", "N2 -0.49 1.75 0.87", "C3 0.33 2.88 1.34", "C4 -2.36 -1.09 2.01", "C5 -1.34 1.11 1.71", "C6 1.30 3.29 0.24", "C7 -1.69 -2.45 2.20", "O8 -1.64 -0.22 -1.31", "O9 1.60 -0.20 -0.91", "C 1.11 2.52 2.61", "C -2.14 1.80 2.77", "N -1.40 -0.17 1.43", "C -3.61 -1.23 1.13", "H 1.83 4.20 0.52", "H 2.03 2.50 0.08", "H 0.78 3.48 -0.70", "H -0.33 3.74 1.56", "H 0.45 2.26 3.44", "H 1.76 1.67 2.41", "H 1.73 3.36 2.92", "H -3.21 1.67 2.57", "H -1.94 1.37 3.75", "H -1.93 2.86 2.80", "H -2.67 -0.71 2.99", "H -4.38 -1.81 1.63", "H -3.37 -1.76 0.20", "H -4.04 -0.25 0.89", "H -1.34 -2.83 1.24", "H -0.83 -2.36 2.87", "H -2.39 -3.17 2.62", "H -2.36 -0.27 -0.68", "Si 1.92 0.60 -2.26", "Si -1.87 -0.96 -2.78", "H -1.53 2.63 -0.31", "H 1.90 -2.47 -1.10", "O -0.57 4.85 -2.21", "O -1.29 0.09 -3.85", "O 2.16 -0.46 -3.48", "O 0.63 1.52 -2.67", "O -1.05 -2.34 -2.78", "O -3.41 -1.33 -2.99", "O 3.21 1.60 -2.20", "O -2.18 3.19 -0.82", "O 1.95 5.02 -2.94", "O 3.61 6.00 -1.14", "Si -1.82 3.84 -2.26", "Si -0.53 1.53 -3.78", "O 2.01 -3.43 -1.21", "Si 0.48 5.66 -3.15", "O -5.91 -1.47 -2.21", "O 4.34 -1.65 -2.65", "O -1.58 2.69 -3.39", "Si 3.18 -1.66 -3.78"]}, "run_times": ["the ground state of a slab in VASP, in PBEsol and then r²SCAN and then HSE06, with its answer to a field (139 atoms): 3,120 s on 16 vCPUs (AMD EPYC).", "a core hole of a slab in VASP, in PBEsol and then r²SCAN and then HSE06, 9 runs (139 atoms): 1,251 to 2,486 s each on 16 vCPUs (AMD EPYC, Intel Xeon).", "a core hole of a slab in VASP, in r²SCAN and then HSE06 (139 atoms): 3,587 s on 16 vCPUs (AMD EPYC)."]}